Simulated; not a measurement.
{"formula": "CuCoGeS4", "space_group": "Imma", "property": "large polarons", "method": {"name": "r²SCAN, by Fröhlich's model and Feynman's solution of it, from the band masses, the Born charges and the vibrations at Γ", "program": "dft", "known_error": "In our tests on six simple semiconductors and halides, the electrons' coupling lay within 20% of the value that follows from measurements in five (listed by Devreese, arXiv:cond-mat/0004497) and was half of it in CuCl (whose measured phonon we took from memory), and holes, edges of d or f bands and compounds of Pb, Bi or Po weren't tested."}, "notes": ["Masses are in electron masses, at the polar phonons' energy from each band edge, and α is the Fröhlich coupling. The model leaves out short-range forces, which can trap a carrier whatever its α.", "Here k is in the reciprocal vectors of the cell that is given.", "The remaining notes are on the crystal's structure and ground state.", "r²SCAN puts Cu's and Ag's filled d levels too high, so such a compound's gap is typically 0.6 to 1.1 eV too narrow, and can close."], "caution": "Some of these results are doubtful; see the notes after them.", "values": {"electron_frohlich_coupling": 0.201, "electron_polaron_binding_meV": 5.6, "electron_polaron_mass_m_e": 0.43, "hole_frohlich_coupling": null, "hole_polaron_binding_meV": null, "hole_polaron_mass_m_e": null, "mean_longitudinal_polar_phonon_meV": 28}, "structure": {"cell": {"a": 6.868, "b": 6.904, "c": 9.647}, "sites": [["Cu", "4e", 0, 0.25, 0.6311], ["Co", "4c", 0.25, 0.25, 0.25], ["Ge", "4a", 0, 0, 0], ["S", "8h", 0, 0.0291, 0.2451], ["S", "8i", 0.2424, 0.25, 0.0147]], "relaxed_in": "r²SCAN", "starting_structure": "a calculated one from the Alexandria database"}, "ground_state": {"method": "r²SCAN", "program": "dft", "energy_above_hull_meV_per_atom": 0, "magnetic_order": "none"}, "notes_on_the_results": {"notes": ["ε∞ is 13.14 and ε₀ is 16.1, and 1/ε∞ − 1/ε₀, as a mean over directions, is 0.0139. The longitudinal polar modes that screen most lie between 15 and 42 meV.", "Electrons, at Γ: the conductivity mass is 0.41, and α uses ⟨√m⟩² = 0.42. Summed over the polar modes, α is 0.20, and with a mean phonon of 28 meV the length √(ħ/2mω) is 18.1 Å. The polaron is bound by 5.6 meV, and its mass is 0.43. Another valley at a point near k = (0.42, 0.54, 0), 0.12 eV further from the gap, is left out.", "Holes, at Γ: the conductivity mass is 0.83, and α uses ⟨√m⟩² = 1.4. Summed over the polar modes, α is 0.37, and with a mean phonon of 28 meV the length √(ħ/2mω) is 10.0 Å. The polaron is bound by 10.2 meV, and its mass is 0.91. With the band's anisotropy, the coupling is taken to add to the polaron's mass as α = 0.55 would in a round band. By direction and band, the masses run from about 0.26 to 3.9 or more, so one mass stands for them only roughly. None of these numbers for the holes counts as a value, since in r²SCAN another valley at a point near k = (0.24, 0, 0), or a flat stretch of the band, lies within 0.05 eV of their edge, and the model leaves that out.", "With so narrow a calculated gap, ε∞ and a light band's mass can be far off, and the polarons' values with them."]}, "run_times": {"this_property": ["r²SCAN DFPT Γ-point phonons, permittivity and Born charges with their ground state (14 atoms, 192 k-points, further k-points of its own for the field's response): 2.3 min on 16 vCPUs (AMD EPYC).", "r²SCAN single point with band energies (14 atoms, 5×5×5 k-mesh, bands at 56 k-points): 7 s on 16 vCPUs (AMD EPYC).", "r²SCAN single point with band energies, 5 runs (14 atoms, 5×5×5 k-mesh): from 11 s (bands at 15 k-points) to 15 s (bands at 6 k-points) on 4 vCPUs (Intel Xeon), summing to 62 s.", "Together these used 43 vCPU-minutes."]}}